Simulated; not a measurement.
{"material": "LiPb", "space_group": "Pm-3m (221)", "method": "Plane-wave PAW DFT in our DFT code, on a perfect, fully ordered crystal, which may really be disordered, or stable only at another pressure or temperature. The main method, r²SCAN, relaxed it at 0 K within its space group, and searched its primitive cell for a lower electronic or magnetic state. Its Fermi surface is in r²SCAN, PBEsol, LAK (the meta-GGA of Lebeda, Aschebrock and Kümmel), HSE06 and r²SCAN with spin–orbit coupling, all from that structure and any moments, with no further search. Spin–orbit coupling is left out unless it's named. The interpolated bands were cut into sheets at a row of energies, for a thermal mean at 295 K, and Chambers's formula was summed over the electrons' semiclassical orbits on them, without magnetic breakdown. Except in any section on phonons, the scattering isn't calculated. Every state is assumed to have either the same mean free path λ or the same relaxation time, whose size then cancels from the weak-field Hall coefficient. In r²SCAN, PBEsol, LAK and HSE06 the sheets are the program's coarser ones, since the run with the usual ones failed. The Hall tensors for assumed scattering in r²SCAN, PBEsol, LAK and HSE06, at 295 K, and any bands' parts of them, come instead from further runs, in which our own code summed the weak-field limit of Chambers's formula over the sheets' triangles, with no orbits. Those sheets were cut at the usual accuracy, though in r²SCAN, PBEsol, LAK and HSE06 without the program's optional refinement.", "definitions": "The Hall tensor R is that of E = (R B) × J, and is negative for electrons. Its mean is a third of its trace. The Hall density is 1/|eR|, from that mean, and counts the carriers only for a single round pocket. ρλ is the resistivity times an equal path, and its mean is that of the mean conductivity. The Hall mobility is the size of the mean R over the mean resistivity, so in an anisotropic metal it mixes directions. It's left out where the anisotropy is extreme, or puts it above the mobility for every choice of axes. The ballistic conductance is per area of the named plane. x lies along a, y in the plane of a and b, and z at right angles to both.", "tests": "Our tests, as shares of a Hall tensor's largest component (or of 0.5e-10 m³/C, if that is more), for assumed scattering: in the main method, finer meshes and sheets moved about 4,000 metals' tensors at 0 K by a median 0.3%, about one in 100 by over 10%, and the worst by 56%. Our own sum over the triangles stands in for the orbits where the usual sheets failed, where ρλ differs over tenfold between directions, or where the tensors at 0 and 295 K lie very far apart. In PBEsol, VASP with BoltzTraP2 repeated 131 cells of up to 8 atoms within a median 2.5% for equal paths and 5% for equal times, though a tenth were over about 20% off, and the worst 73%. The finer settings moved the mean transverse magnetoresistance at 100 T nm by a median 0.3% of itself and up to 20%, where it's over 0.001%. HSE06's k-mesh is twice as coarse as the others', and neither it nor the phonons' meshes were tested.", "lab_check": "Our Hall coefficients missed their lab check, which was fixed beforehand for equal paths. In 15 nonmagnetic compounds at room temperature, two of them silicides and none an aluminide, the main method's differed from the measured ones by a median 59%, with one sign wrong, and 5 of 14 elements' signs were wrong too. For equal times the compounds' differed by 57%, with no sign wrong. With the phonons' own scattering they differed by 39%, with no sign wrong, in the 14 that gave a value. Most of the measurements are of films or were read off figures, and three doubtful ones were left out. Other studies of three of our worst misses, which we looked for only afterwards, differ from those used by up to tenfold and lie nearer to ours, so these figures may overstate our errors up to twofold.", "series": ["The Li–Pb system: Hall coefficients", "Crystals in Pm-3m with 1 Li and 1 X in the primitive cell: Hall coefficients"], "doubts": ["Some of these results are doubtful; see the notes after them."], "with_the_phonons'_scattering": {"method": "The linearised Boltzmann equation was solved at 295 K, at each functional's own 0 K lattice and without spin–orbit coupling, with harmonic phonons and their couplings from density-functional perturbation theory. It leaves out thermal expansion, anharmonicity, defects and all other scattering. The mean free path is ρλ over the resistivity, averaged over three axes.", "doubts": ["Some of these results are doubtful; see the notes after them."], "by_method": {"PBEsol": {"Hall_coefficient_1e-10_m3_C": 0.011, "resistivity_uohm_cm": 12.7, "mean_free_path_nm": 6.55, "cell_lengths_A": [3.512, 3.512, 3.512]}, "RPBE": {"Hall_coefficient_1e-10_m3_C": -0.096, "resistivity_uohm_cm": 15.3, "mean_free_path_nm": 5.85, "Hall_mobility_cm2_V_s": 0.63, "cell_lengths_A": [3.622, 3.622, 3.622]}}, "no_result": {"r²SCAN": "Its harmonic phonons have imaginary modes, of up to 5.8i meV, beside which the scattering has no converged value."}, "the_resistivity's_lab_check": "This method missed its lab check. At room temperature the main method differed from the measured phonon-limited resistivities of 10 compounds by a factor of 1.6 on average (7 too low). Studies of one compound can differ by 70%. It differed from 16 less certain values, most of which include defects' resistance, by a factor of 1.9 on average (15 too low).", "notes_on_the_results": {"doubts": ["In PBEsol and RPBE the program puts the Hall tensor's numerical error at over 5%.", "In PBEsol and RPBE the program warned that its phonons hadn't converged with their meshes."]}}, "Hall_coefficient_at_295_K_for_assumed_scattering_1e-10_m3_C": {"r²SCAN": {"equal_mean_free_paths": -0.062, "equal_relaxation_times": -0.092}, "PBEsol": {"equal_mean_free_paths": -0.157, "equal_relaxation_times": -0.236}, "LAK": {"equal_mean_free_paths": -0.062, "equal_relaxation_times": -0.09}, "HSE06": {"equal_mean_free_paths": -0.103, "equal_relaxation_times": -0.153}, "r²SCAN with spin–orbit coupling": {"equal_mean_free_paths": -0.626, "equal_relaxation_times": -0.57}}, "its_mean_for_equal_paths": {"sign": "All 5 methods with a value have it negative, though they share that assumption.", "range_across_methods_1e-10_m3_C": 0.564, "as_percent_of_their_mean_size": 280.0}, "from_that_mean": {"r²SCAN": {"sign": "as of electrons", "Hall_density_1e22_per_cm3": 100.0, "Hall_density_per_atom": 22.3, "Hall_mobility_for_each_nm_of_path_cm2_V_s": 0.0743}, "PBEsol": {"sign": "as of electrons", "Hall_density_1e22_per_cm3": 39.8, "Hall_density_per_atom": 8.85, "Hall_mobility_for_each_nm_of_path_cm2_V_s": 0.185}, "LAK": {"sign": "as of electrons", "Hall_density_1e22_per_cm3": 101.0, "Hall_density_per_atom": 22.5, "Hall_mobility_for_each_nm_of_path_cm2_V_s": 0.0738}, "HSE06": {"sign": "as of electrons", "Hall_density_1e22_per_cm3": 60.3, "Hall_density_per_atom": 13.4, "Hall_mobility_for_each_nm_of_path_cm2_V_s": 0.123}, "r²SCAN with spin–orbit coupling": {"sign": "as of electrons", "Hall_density_1e22_per_cm3": 9.98, "Hall_density_per_atom": 2.22, "Hall_mobility_for_each_nm_of_path_cm2_V_s": 0.602}}, "by_band_in_r²SCAN_for_equal_paths": {"about": "The bands near the Fermi level, upwards in energy, but for those with next to no part. Two that a screw axis sticks together on a face of the zone count as one.", "bands": [{"percent_of_the_conductivity": 15.5, "part_of_the_mean_Hall_coefficient_1e-10_m3_C": 0.551}, {"percent_of_the_conductivity": 66.8, "part_of_the_mean_Hall_coefficient_1e-10_m3_C": 0.194}, {"percent_of_the_conductivity": 17.8, "part_of_the_mean_Hall_coefficient_1e-10_m3_C": -0.807}]}, "magnetoresistance": {"about": "The rise of the resistivity in a field, in % and to no finer than 0.001, for equal paths. It depends only on the field times the path. A mean is over fields and currents along x, y and z. These values have no lab check.", "transverse_mean": {"r²SCAN": {"100 T nm": 1.9, "1000 T nm": 35.0}, "PBEsol": {"100 T nm": 1.9, "1000 T nm": 35.0}, "LAK": {"100 T nm": 1.9, "1000 T nm": 35.0}, "HSE06": {"100 T nm": 1.9, "1000 T nm": 35.0}, "r²SCAN with spin–orbit coupling": {"100 T nm": 1.1, "1000 T nm": 31.0}}, "longitudinal_mean": {"r²SCAN": {"100 T nm": 0.59, "1000 T nm": 9.6}, "PBEsol": {"100 T nm": 0.59, "1000 T nm": 10.0}, "LAK": {"100 T nm": 0.59, "1000 T nm": 9.6}, "HSE06": {"100 T nm": 0.59, "1000 T nm": 9.9}, "r²SCAN with spin–orbit coupling": {"100 T nm": 0.43, "1000 T nm": 7.5}}}, "Fermi_surface": {"r²SCAN": {"rho_lambda_1e-16_ohm_m2": 8.36, "mean_speed_1e5_m_s": 15.6, "ballistic_conductance_1e15_S_m2": {"(001)": 0.786, "(110)": 0.905, "(111)": 0.992}}, "PBEsol": {"rho_lambda_1e-16_ohm_m2": 8.47, "mean_speed_1e5_m_s": 14.5, "ballistic_conductance_1e15_S_m2": {"(001)": 0.776, "(110)": 0.893, "(111)": 0.978}}, "LAK": {"rho_lambda_1e-16_ohm_m2": 8.37, "mean_speed_1e5_m_s": 15.9, "ballistic_conductance_1e15_S_m2": {"(001)": 0.785, "(110)": 0.904, "(111)": 0.991}}, "HSE06": {"rho_lambda_1e-16_ohm_m2": 8.39, "mean_speed_1e5_m_s": 16.5, "ballistic_conductance_1e15_S_m2": {"(001)": 0.784, "(110)": 0.902, "(111)": 0.987}}, "r²SCAN with spin–orbit coupling": {"rho_lambda_1e-16_ohm_m2": 10.4, "mean_speed_1e5_m_s": 12.8, "ballistic_conductance_1e15_S_m2": {"(001)": 0.621, "(110)": 0.725, "(111)": 0.796}}}, "at_0_K": {"Hall_coefficient_1e-10_m3_C": {"r²SCAN": {"equal_mean_free_paths": -0.062, "equal_relaxation_times": -0.092}}, "largest_change_of_a_component_with_finer_meshes_and_sheets_in_r²SCAN": {"equal_mean_free_paths": {"1e-10_m3_C": 0.0, "percent_of_the_largest_component": 0.5}, "equal_relaxation_times": {"1e-10_m3_C": 0.0, "percent_of_the_largest_component": 0.1}}}, "copper_calculated_likewise": {"Hall_coefficient_at_295_K_1e-10_m3_C": {"with_the_phonons'_scattering": {"r²SCAN": -0.399, "PBEsol": -0.389, "RPBE": -0.477}, "equal_mean_free_paths": {"r²SCAN": -0.357, "PBEsol": -0.358, "LAK": -0.35, "HSE06": -0.375}, "equal_relaxation_times": {"r²SCAN": -0.452, "PBEsol": -0.453, "LAK": -0.444, "HSE06": -0.472}}, "transverse_magnetoresistance_at_100_T_nm_percent": {"r²SCAN": 0.027, "PBEsol": 0.027, "LAK": 0.027, "HSE06": 0.028}}, "structure_in_r²SCAN": {"conventional_cell": {"lengths_A": [3.5421, 3.5421, 3.5421], "angles_deg": [90.0, 90.0, 90.0]}, "primitive_vectors_A": [[3.5421, 0.0, 0.0], [0.0, 3.5421, 0.0], [0.0, 0.0, 3.5421]], "fractional_sites": [["Li", 0.0, 0.0, 0.0], ["Pb", 0.5, 0.5, 0.5]]}, "notes_on_the_results": {"doubts": ["Its lattice has imaginary harmonic phonons at 295 K in r²SCAN, of up to 5.8i meV. Whether the real crystal keeps this structure wasn't calculated. In r²SCAN the program warned that its phonons hadn't converged with their meshes.", "In r²SCAN its bands' parts of the mean Hall coefficient for equal paths nearly cancel, so unequal scattering could change even its sign."]}, "run_times": ["r²SCAN relaxation of the crystal, with a search for lower electronic states, in our DFT code (2 atoms): 22 s on 32 vCPUs (Intel Xeon).", "r²SCAN Fermi sheets at 295 K, with their orbits in a magnetic field, in our DFT code, in which at least one calculation stopped for want of memory: 36 s on 16 vCPUs (AMD EPYC 9755).", "r²SCAN Fermi sheets at 295 K, with their orbits in a magnetic field, in our DFT code (2 atoms): 22 s on 16 vCPUs (AMD EPYC).", "r²SCAN Fermi sheets at 0 K, with their orbits in a magnetic field, in our DFT code, 2 runs (2 atoms): 17 to 54 s each on 16 vCPUs (Intel Xeon).", "PBEsol Fermi sheets at 295 K, with their orbits in a magnetic field, in our DFT code, in which at least one calculation stopped for want of memory: 55 s on 16 vCPUs (Intel Xeon).", "PBEsol Fermi sheets at 295 K, with their orbits in a magnetic field, in our DFT code (2 atoms): 21 s on 16 vCPUs (AMD EPYC).", "LAK Fermi sheets at 295 K, with their orbits in a magnetic field, in our DFT code, in which at least one calculation stopped for want of memory: 53 s on 16 vCPUs (Intel Xeon).", "LAK Fermi sheets at 295 K, with their orbits in a magnetic field, in our DFT code (2 atoms): 14 s on 16 vCPUs (AMD EPYC).", "HSE06 Fermi sheets at 295 K, with their orbits in a magnetic field, in our DFT code, in which at least one calculation stopped for want of memory: 49 s on 16 vCPUs (AMD EPYC).", "HSE06 Fermi sheets at 295 K, with their orbits in a magnetic field, in our DFT code (2 atoms): 21 s on 16 vCPUs (Intel Xeon).", "r²SCAN with spin–orbit coupling Fermi sheets at 295 K, with their orbits in a magnetic field, in our DFT code (2 atoms): 92 s on 16 vCPUs (AMD EPYC).", "r²SCAN phonons and their Hall coefficient, in our DFT code (2 atoms): 186 s on 32 vCPUs (Intel Xeon).", "PBEsol relaxation of the crystal, with a search for lower electronic states, in our DFT code (2 atoms): 11 s on 32 vCPUs (Intel Xeon).", "PBEsol phonons and their Hall coefficient, in our DFT code (2 atoms): 279 s on 32 vCPUs (AMD EPYC 9755).", "RPBE relaxation of the crystal, with a search for lower electronic states, in our DFT code (2 atoms): 10 s on 32 vCPUs (AMD EPYC).", "RPBE phonons and their Hall coefficient, in our DFT code (2 atoms): 142 s on 32 vCPUs (AMD EPYC).", "r²SCAN Fermi sheets at 295 K, for the sum over their triangles, in our DFT code (2 atoms): 17 s on 16 vCPUs (AMD EPYC).", "PBEsol Fermi sheets at 295 K, for the sum over their triangles, in our DFT code (2 atoms): 9 s on 16 vCPUs (AMD EPYC).", "LAK Fermi sheets at 295 K, for the sum over their triangles, in our DFT code (2 atoms): 25 s on 16 vCPUs (AMD EPYC).", "HSE06 Fermi sheets at 295 K, for the sum over their triangles, in our DFT code (2 atoms): 10 s on 16 vCPUs (AMD EPYC)."]}